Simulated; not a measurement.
{"material": "amorphous SiO₂/largely crystalline HfO₂ with an oxide layer of 50% Mo and 50% Yb", "family": "dipole layers between amorphous silica and largely crystalline hafnia", "design": {"dopant": "Yb", "codopant": "Mo", "share": 50}, "added_cations_1e14_per_cm2": {"Mo": 3.63, "Yb": 3.63}, "method": "Learned potentials made this structure. NEP89 quenched the two films, and PET-MAD relaxed them, and then, with every mass set to 25 u, melted the middle of the stack at 5000 K, held it at 3200 K for 4.5 ps, cooled it to 1400 K in 9 ps and then to 100 K, and relaxed it. r²SCAN in VASP at 420 eV (PAW, Γ point, dipole correction) then relaxed it for up to 12 steps, towards 0.12 eV/Å. Atoms tagged 0 stayed where the potentials put them, and those tagged 2 moved as one body. A threshold shift is the vacuum step of a blank, which is the same stack with a layer of HfO₂, less this stack's. The learned potential is poor for open 4f shells, so it melted Lu in place of Yb, and only the DFT relaxation tells the two apart. There Yb is trivalent, with its 4f electrons held in the core, so their levels are left out of the gap. Our DFT code has no PAW file of Eu, Gd or Yb with 4f in the core, so VASP calculated these cells. The undoped ones are our DFT code's.", "check_against_measurements": "This method missed its check: for six elements, differences between mean shifts were 0.32 V off, where 0.25 was allowed and predicting no change gives 0.44. That supports a large change's direction, and not its size. The other quantities are unchecked. No measured shift was compared for Mo. No measured shift was compared for Yb.", "limits": "There is no silicon channel, gate metal or fixed charge, and the layer was put at the interface by hand. The potentials have no explicit long-range electrostatics. PET-MAD's energies favour large dipoles more than r²SCAN's do, so it probably exaggerates differences between layers. The slab's free faces can set its gap. The melt's height is fixed by an assumed volume for each oxide, which the added thickness mostly repeats.", "note": "This is one small glass. Its step scatters from glass to glass by 0.6 to 1.2 V, depending on the layer, so only the mean of many is a prediction. A state's shares are of its weight inside VASP's PAW spheres, and another division would give other shares.", "zero_of_the_shifts": "The blank only adds HfO₂ to HfO₂, which should shift nothing, yet its vacuum step lies 0.26 ± 0.05 V from that of the stack with no layer, for an unknown cause. So the zero of these shifts is unsure by about that much, and those from the blank were mostly more negative than the measured ones. This layer's mean shift is negative from the blank and positive from the stack with no layer, so the calculation doesn't show which way it moves a threshold.", "threshold_shift_of_all_cells_V": {"mean": -0.118, "standard_error": 0.078, "cells": 128, "mean_from_the_stack_with_no_layer": 0.147}, "r2SCAN": {"vacuum_step_hafnia_less_silica_eV": 1.011, "slab_gap_eV": 0.885, "highest_filled_state_shares": {"Si": 0.0, "O": 0.94, "Hf": 0.05, "Mo": 0.0, "Yb": 0.0}, "lowest_empty_state_shares": {"Si": 0.01, "O": 0.22, "Hf": 0.0, "Mo": 0.72, "Yb": 0.05}, "threshold_shift_V": -2.844, "largest_force_left_eV_per_angstrom": 0.594, "dopants": {"Mo": {"effective_coordination_number": 3.92, "oxygen_bond_angstrom": 1.787, "share_of_its_oxygens_on_Si": 0.25, "share_of_its_oxygens_on_Hf": 0.25}, "Yb": {"effective_coordination_number": 4.99, "oxygen_bond_angstrom": 2.188, "share_of_its_oxygens_on_Si": 0.5, "share_of_its_oxygens_on_Hf": 0.33}}, "Si_O_Si_bridges": 40, "oxygens_on_one_Si": 15, "O_O_bonds": 0}, "structure_from_the_learned_potentials": {"cell_angstrom": [10.5, 10.5, 30.0], "elements": "Si O O O O Si O Si O O O O O O O O Si O O O O Si Si O Si Si Si Si O O O O O O O O O Si O O O Si Si O O O Si O Si Si Si Si O O Si O O O O O O O Si Si O O Si Si O Si O O Hf O O O Hf O O Hf O Hf Hf Hf O O O Hf Hf Hf O O O O O O O O O O O Hf O Hf Hf O O O Hf Hf O Hf O Hf O O O O O Hf Hf O O O O O Hf O O O O Hf Hf O Hf O O O O O O O Hf Hf O O Mo Mo O Mo Yb O O O O Mo O O O O O O Yb Yb O O O Yb O O", "tags": "11111001100110100000000001110111011111111100100110011011011010110000000121211111112121121212121212212222112111111121222221222111221221112222122211111111111111111111111111", "positions_angstrom": [[2.599, 9.782, 11.061], [5.917, 4.521, 11.626], [6.534, 0.862, 12.409], [2.816, 8.197, 10.793], [3.94, 0.331, 10.265], [8.188, 0.898, 6.815], [1.486, 5.811, 5.166], [3.944, 2.131, 10.577], [8.661, 5.894, 10.926], [5.612, 6.841, 7.162], [10.018, 4.666, 8.425], [10.445, 3.849, 11.041], [6.768, 5.58, 13.965], [2.063, 1.444, 7.786], [8.725, 9.088, 10.43], [3.98, 1.221, 5.837], [5.26, 0.381, 6.408], [0.76, 6.857, 7.481], [5.217, 0.581, 8.009], [10.128, 4.132, 5.919], [8.543, 2.496, 7.142], [6.962, 6.324, 7.961], [1.515, 7.2, 6.075], [6.756, 0.891, 6.003], [4.861, 9.972, 9.117], [1.743, 6.931, 10.993], [0.804, 2.515, 10.698], [5.402, 1.691, 13.234], [9.312, 0.175, 5.841], [2.428, 2.705, 10.339], [6.225, 5.399, 9.125], [0.981, 1.874, 12.192], [3.102, 7.544, 6.289], [9.121, 0.938, 12.755], [0.697, 0.394, 14.38], [2.701, 10.227, 12.556], [6.219, 9.448, 9.773], [6.772, 4.248, 12.987], [1.509, 10.339, 10.021], [0.069, 1.776, 9.462], [5.089, 2.935, 9.763], [0.032, 6.568, 15.013], [1.259, 4.335, 5.879], [4.125, 8.691, 8.424], [1.566, 5.936, 9.72], [7.865, 5.227, 7.096], [2.407, 1.551, 6.156], [7.809, 9.06, 13.259], [8.844, 4.339, 11.079], [0.943, 5.465, 8.302], [9.067, 4.085, 7.174], [7.76, 9.173, 9.192], [4.216, 2.183, 12.161], [0.387, 9.993, 7.705], [7.78, 0.165, 13.21], [8.284, 3.872, 12.558], [1.448, 0.438, 5.46], [6.058, 3.058, 13.814], [3.816, 4.91, 14.18], [7.754, 7.709, 8.394], [0.499, 7.541, 11.719], [8.077, 10.421, 8.16], [6.262, 4.105, 10.082], [10.452, 1.467, 13.481], [0.643, 8.482, 5.522], [5.111, 9.277, 6.084], [0.287, 9.986, 6.082], [4.492, 8.036, 6.967], [2.027, 2.975, 5.422], [0.948, 0.635, 8.706], [1.867, 4.512, 7.382], [1.002, 5.315, 14.597], [8.371, 9.717, 23.296], [6.303, 5.102, 19.457], [4.491, 9.71, 24.782], [7.89, 2.845, 17.869], [7.414, 9.391, 19.276], [10.449, 2.906, 14.208], [9.604, 4.936, 18.768], [4.46, 0.189, 17.657], [1.626, 4.55, 17.155], [1.012, 5.487, 18.928], [0.537, 0.956, 24.393], [4.003, 4.292, 20.495], [7.256, 0.968, 23.012], [8.587, 6.417, 21.153], [7.536, 0.404, 14.833], [5.788, 0.963, 24.406], [5.984, 3.317, 18.341], [3.128, 6.201, 23.301], [3.074, 10.0, 16.18], [1.682, 9.703, 24.82], [6.721, 5.612, 16.865], [4.491, 6.205, 24.783], [2.161, 4.352, 19.951], [1.683, 6.201, 24.82], [8.728, 0.195, 18.411], [6.936, 6.217, 24.834], [1.686, 2.702, 24.819], [0.863, 9.391, 20.119], [4.541, 4.461, 22.818], [0.539, 7.954, 24.397], [4.537, 0.958, 22.821], [0.538, 4.454, 24.396], [8.08, 6.104, 19.354], [3.413, 9.632, 21.149], [4.494, 2.713, 24.775], [5.743, 0.077, 19.42], [2.711, 0.516, 14.476], [9.966, 8.184, 20.758], [3.271, 2.585, 21.262], [4.264, 0.91, 20.677], [5.406, 2.681, 20.052], [4.9, 6.567, 18.427], [9.784, 0.968, 22.809], [3.93, 6.418, 16.577], [9.788, 7.962, 22.813], [4.541, 7.953, 22.824], [9.741, 9.717, 24.767], [5.788, 4.463, 24.408], [8.374, 6.217, 23.301], [4.286, 4.491, 18.284], [7.259, 7.965, 23.016], [6.937, 2.715, 24.828], [6.934, 9.715, 24.825], [8.294, 9.498, 21.039], [2.636, 7.948, 16.501], [7.903, 7.798, 15.869], [2.01, 0.954, 23.004], [9.742, 6.212, 24.774], [8.273, 4.014, 15.435], [8.372, 2.718, 23.297], [3.127, 9.704, 23.303], [6.516, 7.618, 18.934], [2.459, 8.282, 19.93], [3.233, 0.804, 18.977], [9.786, 4.465, 22.812], [2.014, 7.952, 23.011], [7.258, 4.47, 23.017], [2.01, 4.453, 23.006], [5.498, 8.551, 14.768], [9.744, 2.713, 24.769], [5.79, 7.961, 24.41], [3.126, 2.705, 23.298], [2.502, 5.869, 12.059], [8.992, 7.915, 18.99], [9.199, 1.892, 18.697], [6.913, 9.185, 15.42], [1.697, 7.277, 18.127], [7.854, 5.696, 15.486], [3.463, 4.093, 16.32], [9.25, 6.628, 14.006], [2.579, 2.539, 14.842], [7.801, 3.534, 10.051], [0.849, 7.821, 15.526], [3.759, 6.524, 13.334], [3.879, 8.555, 18.247], [6.371, 9.789, 17.051], [3.849, 6.471, 20.143], [4.877, 2.176, 17.088], [5.096, 7.071, 12.475], [3.09, 7.81, 14.293], [8.956, 7.67, 11.963], [10.405, 3.777, 16.196], [0.146, 2.247, 17.748], [9.66, 5.893, 16.286], [9.209, 2.281, 20.352], [1.803, 3.87, 13.374], [4.707, 0.811, 14.341], [1.034, 6.842, 20.529]]}, "structure_after_r2SCAN": {"cell_angstrom": [10.5, 10.5, 30.0], "elements": "Si O O O O Si O Si O O O O O O O O Si O O O O Si Si O Si Si Si Si O O O O O O O O O Si O O O Si Si O O O Si O Si Si Si Si O O Si O O O O O O O Si Si O O Si Si O Si O O Hf O O O Hf O O Hf O Hf Hf Hf O O O Hf Hf Hf O O O O O O O O O O O Hf O Hf Hf O O O Hf Hf O Hf O Hf O O O O O Hf Hf O O O O O Hf O O O O Hf Hf O Hf O O O O O O O Hf Hf O O Mo Mo O Mo Yb O O O O Mo O O O O O O Yb Yb O O O Yb O O", "tags": "11111001100110100000000001110111011111111100100110011011011010110000000121211111112121121212121212212222112111111121222221222111221221112222122211111111111111111111111111", "positions_angstrom": [[2.606, 9.75, 11.059], [5.962, 4.478, 11.633], [6.562, 0.823, 12.406], [2.885, 8.183, 10.752], [3.958, 0.331, 10.258], [8.188, 0.898, 6.815], [1.486, 5.811, 5.166], [3.963, 2.114, 10.599], [8.693, 5.882, 10.909], [5.612, 6.841, 7.162], [10.018, 4.666, 8.425], [10.463, 3.848, 11.004], [6.856, 5.554, 13.909], [2.063, 1.444, 7.786], [8.762, 9.087, 10.409], [3.98, 1.221, 5.837], [5.26, 0.381, 6.408], [0.76, 6.857, 7.481], [5.217, 0.581, 8.009], [10.128, 4.132, 5.919], [8.543, 2.496, 7.142], [6.962, 6.324, 7.961], [1.515, 7.2, 6.075], [6.756, 0.891, 6.003], [4.861, 9.972, 9.117], [1.812, 6.92, 10.984], [0.814, 2.505, 10.73], [5.423, 1.636, 13.242], [9.312, 0.175, 5.841], [2.437, 2.67, 10.38], [6.239, 5.384, 9.12], [0.949, 1.891, 12.238], [3.102, 7.544, 6.289], [9.14, 0.925, 12.812], [0.747, 0.297, 14.356], [2.712, 10.187, 12.551], [6.226, 9.442, 9.758], [6.824, 4.2, 12.996], [1.543, 10.322, 9.995], [0.079, 1.756, 9.488], [5.097, 2.929, 9.772], [0.151, 6.515, 14.942], [1.259, 4.335, 5.879], [4.125, 8.691, 8.424], [1.585, 5.938, 9.7], [7.865, 5.227, 7.096], [2.407, 1.551, 6.156], [7.863, 9.032, 13.211], [8.873, 4.325, 11.068], [0.943, 5.465, 8.302], [9.067, 4.085, 7.174], [7.77, 9.172, 9.198], [4.249, 2.152, 12.172], [0.387, 9.993, 7.705], [7.798, 0.126, 13.222], [8.336, 3.827, 12.542], [1.448, 0.438, 5.46], [6.118, 2.993, 13.809], [3.856, 4.715, 14.2], [7.754, 7.709, 8.394], [0.581, 7.595, 11.686], [8.077, 10.421, 8.16], [6.282, 4.088, 10.086], [10.469, 1.428, 13.559], [0.643, 8.482, 5.522], [5.111, 9.277, 6.084], [0.287, 9.986, 6.082], [4.492, 8.036, 6.967], [2.027, 2.975, 5.422], [0.948, 0.635, 8.706], [1.867, 4.512, 7.382], [1.206, 5.406, 14.417], [8.195, 9.361, 23.286], [6.371, 4.774, 19.027], [4.314, 9.354, 24.772], [7.748, 2.42, 17.924], [7.291, 9.102, 19.347], [10.474, 2.823, 14.382], [9.528, 4.693, 18.537], [4.421, -0.139, 17.739], [1.496, 4.325, 17.084], [0.915, 5.262, 18.868], [0.36, 0.599, 24.383], [3.695, 3.916, 20.523], [7.08, 0.612, 23.002], [8.489, 6.052, 21.075], [7.552, 0.36, 14.851], [5.611, 0.607, 24.396], [5.862, 2.882, 18.48], [2.952, 5.845, 23.292], [3.121, 9.765, 16.198], [1.505, 9.347, 24.81], [6.786, 6.058, 16.726], [4.314, 5.848, 24.773], [1.901, 3.991, 19.87], [1.506, 5.844, 24.81], [8.705, -0.118, 18.598], [6.759, 5.86, 24.824], [1.509, 2.346, 24.809], [0.758, 9.066, 20.212], [4.364, 4.104, 22.808], [0.362, 7.597, 24.387], [4.36, 0.602, 22.811], [0.361, 4.097, 24.386], [8.032, 5.874, 19.256], [3.301, 9.296, 21.148], [4.317, 2.356, 24.765], [5.668, -0.142, 19.507], [2.771, 0.339, 14.536], [9.834, 7.86, 20.791], [3.014, 2.199, 21.248], [4.115, 0.585, 20.73], [5.239, 2.441, 20.228], [4.843, 6.229, 18.497], [9.607, 0.611, 22.799], [3.864, 6.087, 16.67], [9.611, 7.606, 22.803], [4.364, 7.596, 22.814], [9.564, 9.36, 24.757], [5.611, 4.107, 24.398], [8.197, 5.86, 23.292], [4.169, 4.117, 18.396], [7.082, 7.608, 23.006], [6.76, 2.358, 24.818], [6.757, 9.358, 24.815], [8.177, 9.157, 21.078], [2.657, 7.714, 16.542], [8.262, 7.927, 15.816], [1.833, 0.597, 22.995], [9.566, 5.855, 24.765], [8.104, 4.036, 15.636], [8.195, 2.361, 23.287], [2.95, 9.348, 23.293], [6.375, 7.323, 19.179], [2.335, 7.976, 19.949], [3.141, 0.453, 18.997], [9.609, 4.109, 22.802], [1.838, 7.596, 23.002], [7.082, 4.114, 23.007], [1.834, 4.096, 22.996], [5.691, 8.373, 14.834], [9.568, 2.357, 24.759], [5.613, 7.604, 24.4], [2.95, 2.348, 23.288], [2.569, 5.843, 12.006], [8.896, 7.677, 18.975], [9.09, 1.597, 18.839], [7.036, 9.145, 15.512], [1.642, 7.041, 18.12], [7.94, 5.777, 15.438], [3.38, 3.839, 16.404], [9.348, 6.593, 13.942], [2.632, 2.337, 14.882], [7.825, 3.525, 10.032], [0.896, 7.794, 15.53], [3.752, 6.347, 13.397], [3.852, 8.254, 18.274], [6.415, 9.56, 17.188], [3.706, 6.087, 20.149], [4.791, 1.822, 17.163], [5.098, 6.912, 12.563], [3.203, 7.658, 14.41], [9.023, 7.658, 11.957], [10.123, 3.571, 16.447], [0.018, 1.989, 17.851], [9.777, 5.789, 16.169], [8.969, 2.097, 20.474], [1.837, 3.726, 13.476], [4.718, 0.699, 14.301], [0.905, 6.533, 20.493]]}, "run_times": ["melt and quench of 2 cells with the learned potential PET-MAD, 64 runs (170 atoms): 2,215 to 4,688 s each on 4 vCPUs (AMD EPYC, Intel Xeon).", "r²SCAN relaxation in VASP, 128 runs (170 atoms): 1,305 to 7,396 s each on 16 vCPUs (AMD EPYC, Intel Xeon).", "HSE06 single point in VASP, 4 runs (170 atoms): 1,923 to 3,424 s each on 16 vCPUs (AMD EPYC, Intel Xeon)."]}